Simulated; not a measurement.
{"material": "amorphous La₂Si₂O₇", "defect": "Sn in place of Si", "method": "These results are calculated by density functional theory, in the hybrid HSE06 unless a key names another functional. The film is modelled by 6 periodic cells, with no surface, which were chosen from 8 for a low energy, a wide gap and few dangling bonds. First the learned potential PET-MAD-S 1.6 quenched them from the melt at about 70 K/ps, with springs to keep hot anions from pairing. r²SCAN then aged each by keeping whichever of over 100 local disturbances lowered it, and r²SCAN+rVV10 relaxed it to zero stress. Plain r²SCAN then relaxed its atoms once more. Each site is a random Si atom of a cell. The film only relaxes about the defect, and isn't melted or annealed with it, so an impurity that was there during growth may be bonded otherwise. Our plane-wave PAW DFT code relaxed each charge at fixed volume and spin, first in r²SCAN (500 eV) from distorted starts and from the neighbouring charges' structures, and then in HSE06 (450 eV) from the best of those, at Γ. Spin–orbit coupling and zero-point motion are left out. Charged cells have Kumagai and Oba's correction, and vertical levels that of Gake et al., both in our own code, with the film's dielectric constants from perturbation theory in r²SCAN, at Γ in one to three of its cells.", "known_error": "In our tests, mostly on vacancies, H and main-group guests in oxides and nitrides, a site's thermodynamic level in HSE06 moved by 0.05 eV in VASP at the same structures (root mean square), by 0.2 in a cell four times as large, and by 0.2 with 60% more starts, which moved a mean of six sites by 0.1. Most hardly moved, and a few by 1 eV or more. Those starts moved HSE06's vertical levels by 0.4 eV, and formation energies in both HSE06 and r²SCAN by 0.2, apart from two sites in Si₃N₄. Where we compared them, HSE06's gaps of such cells lay from about 1.5 eV under measured ones (SiO₂ and AlN) to about 1 over (Nb₂O₅), so whether a level near an edge is in a real film's gap isn't settled.", "check_against_measurements": "In HSE06, eleven vertical levels in amorphous oxides were 0.9 eV from measured absorption, photoemission and detrapping energies (root mean square), which misses our bar of 0.6, though an absorption also has the attraction that these leave out. The error in a change was 1.2 eV, against 2.1 for predicting none. HSE06's thermodynamic levels in two silicate glasses failed against redox potentials in melts: under 80% of pairs were in order, and changes were worse than predicting none. A melt compensates each charge and these cells don't, and the errors follow the defect's charge, by about 1 eV for each unit.", "definitions": "A level is the Fermi level at which two relaxed charges are equal in energy, whatever barrier lies between them. A vertical level keeps the atoms of its first charge, and has no attraction between electron and hole. Each method's edges are its own highest filled and lowest empty levels of the same cell with nothing added. They can be tail states, and they and the film's own traps can lie on the miscoordinated atoms that a fast quench leaves. U is the level at which a charge gains an electron less that at which it loses one. It is given only at sites where every carrier is on or beside the defect, and the spin on the Sn changes in both steps with no bond between anions made or broken, so its mean needn't be the difference of the mean levels. A carrier counts as spread if under about half of it lies in a sphere of 15 atoms' volume. So small a cell can't hold a shallow, hydrogen-like state. A state with no unpaired electron is spin-restricted. Each method has its own state of each charge, which is the lowest that it found, except that one with a spread carrier has to be 0.7 eV lower to count, and one with a carrier trapped elsewhere 0.5 eV. Charges that weren't tried can be lower, as the film itself can trap further carriers. A bond is any contact within 0.45 Å of the covalent radii's sum that no third atom bridges at over 80°. Formation energies have the Fermi level at the method's own valence edge, and exchange atoms with grey Sn and Si. They leave out what the glass itself gained, where undoing the defect shows a gain. If the Sn held all the change, its formal valence would be the charge plus 4. An atom's spin or share is that in its Voronoi cell.", "charges_tried": ["+1", "0", "−1", "−2"], "site": "1 of 6", "place_angstrom": [10.01, -0.03, 2.56], "bonds_of_the_Si_that_was_there_in_r2scan": "O at 1.60, O at 1.61, O at 1.63, O at 1.65 Å", "the_host_cells_atoms_by_number_of_bonds_in_r2scan": {"La": {"6": 1, "7": 9, "8": 8, "9": 2}, "O": {"2": 4, "3": 41, "4": 25}, "Si": {"4": 20}}, "structure_before_relaxing_made_from_the_r2scan_host": {"lattice_angstrom": [[11.653, -0.298, -0.091], [-0.302, 11.568, 0.179], [-0.093, 0.178, 11.72]], "positions_angstrom": {"La1": [3.05, 7.36, 1.51], "La2": [6.47, 0.7, 4.07], "La3": [3.47, 11.09, 6.94], "La4": [6.36, 5.7, 11.92], "La5": [8.95, 8.42, 9.09], "La6": [4.01, 3.7, 6.88], "La7": [3.03, 3.12, 10.58], "La8": [7.84, 4.84, 3.77], "La9": [9.63, 1.43, 6.59], "La10": [5.71, 7.01, 6.27], "La11": [9.17, 8.69, 0.76], "La12": [8.57, 8.97, 4.64], "La13": [1.83, 1.69, 4.44], "La14": [5.5, 8.92, 10.52], "La15": [0.8, 5.25, 5.15], "La16": [1.0, 9.19, 10.08], "La17": [8.25, 2.03, 0.75], "La18": [0.55, 9.43, 4.1], "La19": [9.4, 4.16, 9.6], "La20": [11.39, 0.55, 10.9], "O21": [3.84, 5.47, 2.42], "O22": [8.76, 4.33, 6.16], "O23": [4.44, 1.96, 8.68], "O24": [2.73, 4.1, 4.5], "O25": [10.22, 10.45, 3.8], "O26": [8.05, 2.73, 8.0], "O27": [0.82, 5.03, 11.79], "O28": [10.61, 6.12, 10.33], "O29": [3.31, 9.56, 11.32], "O30": [4.71, 10.83, 9.09], "O31": [1.0, 10.98, 5.93], "O32": [3.72, 4.87, 9.14], "O33": [5.69, 11.17, 6.44], "O34": [7.97, -0.02, 8.05], "O35": [0.23, 3.85, 2.39], "O36": [10.78, 2.97, 7.98], "O37": [6.52, 0.99, 10.16], "O38": [7.56, 9.22, 2.39], "O39": [1.23, 7.6, 6.42], "O40": [7.45, 6.61, 2.19], "O41": [8.63, 6.14, 8.18], "O42": [8.06, 11.12, 5.7], "O43": [10.46, 9.49, 10.63], "O44": [6.14, 7.95, 4.11], "O45": [10.28, 7.98, 2.83], "O46": [1.17, 2.32, 9.37], "O47": [5.41, 7.98, 1.34], "O48": [3.39, 6.13, 6.46], "O49": [8.51, 0.49, 2.81], "O50": [10.4, 10.99, 7.6], "O51": [1.55, 3.96, 7.16], "O52": [1.65, 11.4, 3.25], "O53": [1.45, 2.31, 0.5], "O54": [10.66, 6.03, 1.2], "O55": [1.34, 11.13, 11.65], "O56": [3.66, 11.09, 1.59], "O57": [4.09, 11.18, 4.22], "O58": [7.81, 4.11, 11.17], "O59": [0.66, 1.55, 6.87], "O60": [7.17, 2.53, 5.49], "O61": [6.12, 1.41, 1.72], "O62": [10.69, 6.03, 6.61], "O63": [3.95, 0.71, 10.83], "O64": [10.16, -0.5, 1.01], "O65": [0.85, 6.93, 3.27], "O66": [4.82, 3.41, 0.33], "O67": [7.3, 9.07, 7.2], "O68": [8.18, 6.73, 5.61], "O69": [11.04, 1.25, 2.76], "O70": [9.22, 3.16, 2.77], "O71": [10.53, 2.89, 11.73], "O72": [5.28, 4.91, 4.62], "O73": [1.35, 10.97, 8.48], "O74": [6.67, 3.88, 2.0], "O75": [4.08, 6.75, 11.0], "O76": [11.21, 8.07, 8.29], "O77": [10.62, 8.46, 5.73], "O78": [5.19, 7.18, 8.74], "O79": [3.65, 8.7, 6.68], "O80": [7.6, 7.63, 10.94], "O81": [2.58, 7.3, 8.74], "O82": [3.49, 1.66, 5.88], "O83": [9.09, 1.1, 10.24], "O84": [4.41, 2.93, 3.01], "O85": [7.55, 10.25, 10.46], "O86": [6.26, 4.59, 7.09], "O87": [11.2, 2.86, 4.73], "O88": [2.76, 9.1, 3.09], "O89": [10.27, 5.47, 3.82], "O90": [0.98, 7.61, 11.83], "Si91": [9.04, 5.86, 6.67], "Si92": [5.41, 2.85, 1.72], "Si93": [0.38, 3.47, 0.78], "Si94": [0.31, 11.45, 7.35], "Si95": [5.01, 0.74, 9.56], "Si96": [6.53, 7.95, 2.53], "Si97": [7.11, 10.66, 6.96], "Si98": [7.39, 3.51, 6.77], "Si99": [7.89, 0.19, 9.69], "Si100": [11.33, 7.54, 6.81], "Si101": [3.9, 6.44, 9.42], "Si102": [0.68, 2.85, 7.93], "Si103": [2.75, 7.46, 7.09], "Si104": [-0.1, 6.41, 11.7], "Si105": [10.93, 6.48, 2.76], "Si106": [3.11, 10.69, 3.06], "Si107": [4.08, 4.46, 3.64], "Si108": [2.93, 11.05, 11.85], "Si109": [10.71, 2.8, 3.18], "Sn110": [10.01, -0.03, 2.56]}}, "gap_in_hse06_ev": 6.17, "gap_in_r2scan_ev": 4.92, "levels": [{"charges": "+1/0", "above_valence_edge_in_hse06_ev": 0.84, "below_conduction_edge_in_hse06_ev": 5.33, "above_valence_edge_in_r2scan_ev": 0.22, "notes_on_hse06": ["Here the spin changes on the atoms beside the Sn, and hardly on the Sn itself."]}, {"charges": "0/−1", "above_valence_edge_in_hse06_ev": 3.86, "below_conduction_edge_in_hse06_ev": 2.3, "above_valence_edge_in_r2scan_ev": 3.02}, {"charges": "−1/−2", "above_valence_edge_in_hse06_ev": 3.02, "below_conduction_edge_in_hse06_ev": 3.14, "above_valence_edge_in_r2scan_ev": 2.21}, {"charges": "0/−2", "above_valence_edge_in_hse06_ev": 3.44, "below_conduction_edge_in_hse06_ev": 2.72, "above_valence_edge_in_r2scan_ev": 2.62}], "vertical_levels": [{"from_charge": "+1", "to_charge": "0", "above_valence_edge_in_hse06_ev": 3.16, "below_conduction_edge_in_hse06_ev": 3.0}, {"from_charge": "0", "to_charge": "−1", "above_valence_edge_in_hse06_ev": 5.77, "below_conduction_edge_in_hse06_ev": 0.39}, {"from_charge": "−1", "to_charge": "0", "above_valence_edge_in_hse06_ev": 1.78, "below_conduction_edge_in_hse06_ev": 4.38}, {"from_charge": "−1", "to_charge": "−2", "above_valence_edge_in_hse06_ev": 4.7, "below_conduction_edge_in_hse06_ev": 1.46}, {"from_charge": "−2", "to_charge": "−1", "above_valence_edge_in_hse06_ev": 1.59, "below_conduction_edge_in_hse06_ev": 4.58}], "u_by_charge_in_hse06_ev": {"−1": -0.84}, "states_in_hse06": [{"charge": "+1", "unpaired_electrons": 1, "carriers": "on or beside the defect", "lowest_of_the_charges_tried_at_fermi_levels": "below 0.84 eV", "formation_energy_in_r2scan_ev": 5.46, "correction_included_in_hse06_ev": 0.3, "bonds_of_the_added_Sn": "O at 1.96, O at 2.01, O at 2.04, O at 2.06, O at 2.18, O at 2.19 Å", "atoms_with_most_spin": [{"atom": "O25", "spin": 0.79, "from_the_added_atom_angstrom": 2.2, "bonds": "Sn at 2.19, La at 2.44, La at 2.62 Å"}, {"atom": "O45", "spin": 0.11, "from_the_added_atom_angstrom": 3.8, "bonds": "Si at 1.62, La at 2.49, La at 2.66, La at 3.08 Å"}, {"atom": "O69", "spin": 0.1, "from_the_added_atom_angstrom": 2.0, "bonds": "Si at 1.65, Sn at 2.01, La at 2.85 Å"}], "other_minima": [{"uncorrected_energy_over_this_in_hse06_ev": 0.32, "unpaired_electrons": 1}, {"uncorrected_energy_over_this_in_hse06_ev": 0.33, "unpaired_electrons": 1, "carriers": "some trapped elsewhere in the film"}], "unpaired_electrons_tried_in_either_method": [1], "starts": {"HSE06": 3, "r²SCAN": 13}, "largest_force_ev_per_angstrom": 0.046, "relaxed_positions_of_atoms_that_moved_over_0.15_angstrom": {"La1": [3.23, 7.26, 1.5], "La2": [6.11, 1.08, 4.31], "La3": [3.57, 10.95, 6.98], "La4": [6.58, 5.86, 11.76], "La5": [8.81, 8.5, 8.88], "La6": [3.81, 3.73, 7.07], "La7": [2.84, 3.28, 10.82], "La8": [7.92, 4.75, 3.58], "La9": [9.29, 1.32, 6.75], "La11": [9.11, 9.13, 0.63], "La12": [8.69, 9.38, 4.61], "La13": [2.26, 1.58, 4.45], "La14": [5.45, 9.01, 10.32], "La15": [0.41, 4.83, 4.81], "La16": [0.88, 8.89, 10.0], "La17": [8.39, 2.16, 0.64], "La18": [0.76, 9.15, 4.11], "La19": [9.65, 4.17, 9.59], "La20": [11.18, 0.39, 9.99], "O21": [3.71, 5.35, 2.49], "O22": [8.16, 5.01, 6.01], "O23": [4.32, 2.23, 8.87], "O24": [2.82, 3.95, 4.63], "O25": [10.63, 10.2, 3.04], "O26": [8.2, 3.17, 7.89], "O27": [1.07, 4.79, 12.04], "O28": [11.19, 5.89, 10.19], "O29": [3.07, 9.63, 11.09], "O30": [4.61, 11.1, 9.1], "O31": [1.15, 10.95, 5.9], "O32": [3.45, 4.91, 9.29], "O33": [5.87, 10.95, 6.19], "O34": [7.45, 0.28, 8.16], "O35": [0.39, 3.83, 2.74], "O36": [10.8, 2.49, 8.12], "O37": [6.29, 1.17, 10.39], "O40": [7.59, 6.61, 2.08], "O41": [8.78, 6.07, 8.41], "O42": [8.37, 10.33, 6.74], "O43": [10.4, 9.52, 10.37], "O44": [6.51, 7.85, 4.17], "O45": [10.42, 8.05, 2.44], "O47": [5.49, 7.95, 1.47], "O49": [8.98, 0.52, 4.41], "O50": [10.69, 11.27, 7.77], "O51": [1.29, 4.05, 7.11], "O52": [1.59, 11.3, 2.98], "O53": [1.22, 2.05, 0.94], "O54": [10.82, 5.84, 1.08], "O55": [1.09, 11.17, 11.92], "O56": [3.66, 11.0, 1.42], "O57": [3.82, 11.39, 4.1], "O58": [7.98, 4.24, 11.1], "O59": [1.21, 1.54, 6.87], "O60": [7.14, 2.73, 5.57], "O61": [6.33, 1.44, 1.94], "O62": [10.54, 6.04, 6.45], "O63": [3.6, 0.8, 10.79], "O64": [10.38, -0.14, 0.44], "O66": [4.77, 3.13, 0.37], "O67": [6.52, 9.21, 8.18], "O68": [8.27, 7.57, 6.39], "O69": [11.33, 0.99, 3.18], "O70": [9.06, 2.63, 2.83], "O71": [10.53, 3.1, 11.96], "O73": [1.47, 10.82, 8.49], "O74": [6.71, 3.95, 1.79], "O76": [11.1, 8.06, 8.11], "O77": [10.73, 8.48, 5.52], "O80": [7.6, 7.84, 10.86], "O82": [4.02, 1.57, 5.83], "O83": [8.92, 1.32, 10.07], "O84": [4.6, 2.92, 3.1], "O85": [7.45, 10.52, 10.62], "O86": [5.96, 4.6, 7.26], "O87": [10.52, 2.59, 5.06], "O89": [10.06, 5.61, 3.62], "O90": [1.19, 7.45, 11.86], "Si91": [8.94, 6.18, 6.83], "Si93": [0.32, 3.44, 1.2], "Si94": [0.55, 11.48, 7.33], "Si95": [4.81, 0.95, 9.67], "Si96": [6.7, 7.93, 2.55], "Si97": [6.89, 10.53, 7.35], "Si98": [7.25, 3.8, 6.79], "Si99": [7.62, 0.41, 9.79], "Si100": [11.3, 7.5, 6.65], "Si104": [0.2, 6.19, 11.72], "Si105": [10.91, 6.5, 2.57], "Si106": [3.13, 10.64, 2.88], "Si108": [2.73, 11.05, 11.76], "Si109": [9.97, 1.69, 3.8], "Sn110": [11.98, 0.03, 1.54]}}, {"charge": "0", "unpaired_electrons": 0, "lowest_of_the_charges_tried_at_fermi_levels": "above 0.84 eV and below 3.44 eV", "formation_energy_in_r2scan_ev": 5.68, "bonds_of_the_added_Sn": "O at 1.92, O at 1.98, O at 2.00, O at 2.08, O at 2.08 Å", "other_minima": [{"uncorrected_energy_over_this_in_hse06_ev": 0.12, "unpaired_electrons": 0}], "unpaired_electrons_tried_in_either_method": [0], "starts": {"HSE06": 3, "r²SCAN": 12}, "largest_force_ev_per_angstrom": 0.021, "relaxed_positions_of_atoms_that_moved_over_0.15_angstrom": {"La1": [3.31, 7.37, 1.49], "La2": [6.14, 1.2, 4.31], "La3": [3.61, 10.98, 6.98], "La4": [6.52, 5.82, 11.59], "La5": [8.92, 8.38, 8.75], "La7": [2.8, 3.22, 10.69], "La8": [7.59, 5.12, 3.64], "La9": [9.31, 1.3, 6.79], "La10": [5.76, 7.08, 6.4], "La11": [9.11, 8.74, 0.58], "La12": [8.86, 9.51, 4.5], "La13": [2.3, 1.6, 4.47], "La14": [5.54, 8.99, 10.29], "La15": [0.3, 4.7, 4.78], "La16": [0.96, 8.8, 10.03], "La17": [8.29, 2.28, 0.78], "La18": [0.71, 9.21, 4.14], "La19": [9.71, 4.09, 9.66], "La20": [11.31, 0.12, 10.17], "O21": [3.72, 5.54, 2.65], "O22": [8.43, 4.6, 6.03], "O23": [4.4, 2.23, 8.81], "O24": [2.72, 3.99, 4.65], "O25": [10.74, 10.58, 3.68], "O26": [8.17, 3.06, 8.14], "O27": [1.05, 4.67, 12.14], "O28": [11.25, 5.8, 10.26], "O29": [3.3, 9.55, 11.03], "O30": [4.74, 11.1, 9.03], "O31": [1.22, 10.95, 5.93], "O32": [3.5, 4.86, 9.24], "O33": [5.91, 10.97, 6.22], "O34": [7.65, 0.11, 8.25], "O35": [0.48, 3.48, 2.79], "O36": [10.8, 2.75, 7.81], "O37": [6.39, 1.16, 10.35], "O40": [7.68, 6.75, 1.82], "O41": [8.93, 5.97, 8.32], "O42": [8.42, 10.21, 6.7], "O43": [10.39, 9.29, 10.3], "O44": [6.37, 7.53, 3.96], "O45": [10.36, 8.05, 2.66], "O47": [5.55, 8.06, 1.28], "O48": [3.58, 6.13, 6.54], "O49": [8.61, 0.54, 4.46], "O50": [10.72, 11.28, 7.82], "O52": [1.49, 11.45, 2.89], "O53": [0.8, 1.81, 0.8], "O54": [10.85, 5.97, 1.12], "O55": [1.2, 10.93, 11.52], "O56": [3.59, 11.03, 1.33], "O57": [3.77, 11.48, 3.99], "O58": [7.91, 4.2, 11.08], "O59": [1.23, 1.54, 6.88], "O60": [6.93, 2.5, 6.0], "O61": [6.2, 1.57, 1.86], "O62": [10.66, 5.96, 6.36], "O63": [3.69, 0.77, 10.69], "O64": [10.55, -0.78, 0.51], "O65": [0.66, 6.78, 3.46], "O66": [4.66, 3.23, 0.3], "O67": [6.56, 9.09, 8.06], "O68": [8.25, 7.23, 6.15], "O69": [10.06, 1.32, 2.33], "O70": [8.3, 2.85, 3.28], "O71": [10.37, 3.35, 12.06], "O72": [5.3, 4.76, 4.7], "O73": [1.5, 10.79, 8.49], "O74": [6.48, 4.15, 1.8], "O76": [11.22, 7.88, 8.14], "O77": [10.75, 8.46, 5.62], "O78": [5.19, 7.01, 8.8], "O80": [7.66, 7.71, 10.67], "O82": [4.03, 1.6, 5.8], "O85": [7.44, 10.43, 10.73], "O86": [6.16, 4.78, 7.31], "O87": [10.48, 2.34, 4.86], "O89": [9.95, 5.47, 3.57], "O90": [1.3, 7.35, 11.89], "Si93": [0.21, 3.31, 1.21], "Si94": [0.58, 11.48, 7.35], "Si95": [4.93, 0.96, 9.61], "Si96": [6.71, 7.96, 2.43], "Si97": [6.96, 10.47, 7.33], "Si98": [7.31, 3.72, 6.97], "Si99": [7.73, 0.33, 9.89], "Si100": [11.39, 7.41, 6.64], "Si104": [0.24, 6.12, 11.8], "Si106": [3.01, 10.76, 2.79], "Si108": [2.81, 10.98, 11.59], "Si109": [9.43, 1.79, 3.76], "Sn110": [11.55, 0.06, 1.91]}}, {"charge": "−1", "unpaired_electrons": 1, "carriers": "on or beside the defect", "formation_energy_in_r2scan_ev": 8.71, "correction_included_in_hse06_ev": -0.06, "bonds_of_the_added_Sn": "O at 1.95, O at 1.99, O at 2.05, O at 2.33 Å", "atoms_with_most_spin": [{"atom": "Sn110", "spin": 0.45}], "other_minima": [{"uncorrected_energy_over_this_in_hse06_ev": 0.1, "unpaired_electrons": 1}], "unpaired_electrons_tried_in_either_method": [1], "starts": {"HSE06": 3, "r²SCAN": 17}, "largest_force_ev_per_angstrom": 0.031, "relaxed_positions_of_atoms_that_moved_over_0.15_angstrom": {"La1": [3.27, 7.33, 1.52], "La2": [6.13, 1.28, 4.36], "La3": [3.64, 11.03, 7.03], "La4": [6.5, 5.86, 11.65], "La5": [9.01, 8.46, 8.84], "La7": [2.83, 3.2, 10.71], "La8": [7.5, 5.18, 3.73], "La9": [9.33, 1.34, 6.87], "La10": [5.78, 7.17, 6.52], "La11": [9.13, 8.84, 0.64], "La12": [8.82, 9.48, 4.55], "La13": [2.29, 1.49, 4.39], "La14": [5.56, 8.99, 10.35], "La15": [0.26, 4.64, 4.7], "La16": [0.99, 8.93, 10.03], "La17": [8.29, 2.33, 0.76], "La18": [0.69, 9.2, 4.15], "La19": [9.73, 4.23, 9.66], "La20": [11.42, 0.31, 10.35], "O21": [3.7, 5.5, 2.65], "O22": [8.48, 4.53, 6.09], "O23": [4.39, 2.17, 8.79], "O24": [2.65, 3.9, 4.58], "O25": [10.67, 10.56, 3.81], "O26": [8.17, 3.14, 8.26], "O27": [1.02, 4.94, 12.13], "O28": [11.17, 6.03, 10.28], "O29": [3.33, 9.55, 11.0], "O30": [4.8, 11.1, 9.09], "O31": [1.22, 10.98, 5.96], "O32": [3.51, 4.85, 9.19], "O33": [5.94, 10.97, 6.29], "O34": [7.71, 0.08, 8.3], "O35": [0.43, 3.48, 2.65], "O36": [10.81, 2.85, 7.81], "O37": [6.45, 1.22, 10.35], "O40": [7.64, 6.76, 1.88], "O41": [8.88, 6.1, 8.25], "O42": [8.45, 10.14, 6.78], "O43": [10.43, 9.4, 10.37], "O44": [6.23, 7.53, 3.95], "O47": [5.52, 8.04, 1.26], "O48": [3.62, 6.17, 6.53], "O49": [8.53, 0.57, 4.6], "O50": [10.75, 11.35, 7.88], "O51": [1.47, 4.12, 7.04], "O52": [1.59, 11.2, 3.0], "O53": [1.14, 2.11, 0.45], "O55": [1.29, 10.98, 11.51], "O56": [3.65, 10.85, 1.4], "O57": [3.9, 11.4, 4.04], "O58": [7.97, 4.32, 11.12], "O59": [1.17, 1.62, 6.8], "O60": [6.9, 2.45, 6.18], "O61": [6.23, 1.6, 1.83], "O62": [10.67, 5.96, 6.37], "O64": [10.64, -0.69, 0.63], "O65": [0.59, 6.76, 3.44], "O66": [4.81, 3.29, 0.18], "O67": [6.59, 9.08, 8.11], "O68": [8.2, 7.1, 5.9], "O69": [9.76, 1.31, 2.37], "O70": [8.12, 2.89, 3.46], "O71": [10.44, 3.28, 11.94], "O72": [5.24, 4.51, 4.66], "O73": [1.56, 10.93, 8.5], "O74": [6.45, 4.2, 1.84], "O76": [11.26, 7.92, 8.15], "O78": [5.19, 7.01, 8.9], "O80": [7.71, 7.76, 10.74], "O82": [4.02, 1.6, 5.78], "O84": [4.26, 2.91, 2.84], "O85": [7.45, 10.47, 10.82], "O86": [6.16, 4.83, 7.28], "O87": [10.43, 2.35, 4.84], "O88": [2.92, 9.02, 3.17], "O89": [9.89, 5.44, 3.56], "O90": [1.17, 7.58, 11.98], "Si93": [0.33, 3.4, 1.05], "Si94": [0.59, 11.57, 7.37], "Si95": [4.98, 0.96, 9.65], "Si97": [6.99, 10.46, 7.38], "Si98": [7.32, 3.73, 7.05], "Si99": [7.77, 0.34, 9.94], "Si100": [11.4, 7.41, 6.67], "Si102": [0.75, 2.91, 7.79], "Si104": [0.16, 6.33, 11.83], "Si105": [10.74, 6.51, 2.71], "Si106": [3.12, 10.59, 2.9], "Si107": [3.95, 4.34, 3.7], "Si108": [2.88, 10.97, 11.65], "Si109": [9.27, 1.82, 3.84], "Sn110": [11.47, 0.22, 2.15]}}, {"charge": "−2", "unpaired_electrons": 0, "carriers": "on or beside the defect", "lowest_of_the_charges_tried_at_fermi_levels": "above 3.44 eV", "formation_energy_in_r2scan_ev": 10.92, "correction_included_in_hse06_ev": 0.14, "bonds_of_the_added_Sn": "O at 2.00, O at 2.05, O at 2.06, La at 3.24 Å", "other_minima": [{"uncorrected_energy_over_this_in_hse06_ev": 0.14, "unpaired_electrons": 0}], "unpaired_electrons_tried_in_either_method": [0, 2], "starts": {"HSE06": 2, "r²SCAN": 30}, "largest_force_ev_per_angstrom": 0.029, "relaxed_positions_of_atoms_that_moved_over_0.15_angstrom": {"La1": [3.22, 7.24, 1.47], "La2": [6.12, 1.22, 4.29], "La4": [6.52, 5.81, 11.68], "La5": [8.98, 8.43, 8.86], "La8": [7.53, 5.15, 3.75], "La9": [9.27, 1.35, 6.9], "La10": [5.78, 7.2, 6.49], "La11": [9.09, 8.82, 0.66], "La12": [8.91, 9.55, 4.51], "La13": [1.84, 1.55, 4.52], "La15": [0.3, 4.75, 4.67], "La16": [0.98, 8.94, 10.05], "La17": [8.44, 2.34, 0.85], "La18": [0.84, 9.27, 4.22], "La19": [9.77, 4.2, 9.68], "La20": [11.36, 0.29, 10.4], "O21": [3.77, 5.42, 2.6], "O22": [8.49, 4.49, 6.11], "O24": [2.67, 3.86, 4.51], "O25": [10.82, 10.58, 3.89], "O26": [8.13, 3.14, 8.29], "O27": [1.02, 5.11, 12.23], "O28": [11.14, 6.06, 10.31], "O31": [1.05, 10.83, 6.21], "O32": [3.55, 4.81, 9.08], "O33": [5.89, 11.04, 6.42], "O34": [7.75, 0.02, 8.36], "O35": [0.46, 3.53, 2.67], "O36": [10.76, 2.9, 7.76], "O37": [6.35, 1.17, 10.28], "O39": [1.3, 7.46, 6.3], "O40": [7.64, 6.71, 1.89], "O41": [8.88, 6.06, 8.29], "O42": [8.41, 10.14, 6.74], "O43": [10.41, 9.37, 10.37], "O44": [6.21, 7.41, 3.96], "O45": [10.3, 8.16, 2.75], "O46": [1.07, 2.57, 9.32], "O48": [3.63, 6.16, 6.48], "O49": [8.6, 0.6, 4.63], "O50": [10.64, 11.35, 8.06], "O51": [1.46, 4.02, 6.92], "O52": [2.32, 11.18, 3.91], "O55": [1.22, 10.99, 11.6], "O56": [3.46, 11.04, 1.57], "O57": [4.9, 10.8, 3.81], "O58": [8.07, 4.32, 11.17], "O59": [1.1, 1.54, 6.93], "O60": [6.88, 2.42, 6.2], "O61": [6.34, 1.59, 1.74], "O62": [10.67, 5.93, 6.42], "O63": [3.78, 0.72, 10.83], "O64": [10.47, -0.69, 0.62], "O65": [0.63, 6.81, 3.38], "O66": [4.95, 3.36, 0.11], "O67": [6.6, 9.05, 8.13], "O68": [8.18, 7.06, 5.96], "O69": [9.88, 1.24, 2.41], "O70": [8.32, 2.91, 3.45], "O71": [10.59, 3.21, 11.91], "O72": [5.25, 4.37, 4.63], "O73": [1.47, 10.98, 8.73], "O74": [6.54, 4.16, 1.86], "O75": [3.95, 6.64, 11.0], "O76": [11.26, 7.96, 8.11], "O77": [10.74, 8.38, 5.58], "O78": [5.16, 7.02, 8.84], "O80": [7.67, 7.74, 10.73], "O82": [3.89, 1.48, 5.59], "O83": [9.0, 1.22, 10.38], "O84": [4.33, 2.84, 2.74], "O85": [7.37, 10.46, 10.89], "O86": [6.14, 4.82, 7.24], "O87": [10.61, 2.28, 4.85], "O88": [3.01, 8.92, 3.06], "O89": [9.92, 5.54, 3.61], "O90": [1.07, 7.7, 12.02], "Si92": [5.49, 2.93, 1.56], "Si93": [0.46, 3.47, 1.06], "Si94": [0.48, 11.51, 7.56], "Si95": [4.9, 0.83, 9.61], "Si97": [6.98, 10.45, 7.41], "Si98": [7.3, 3.71, 7.06], "Si99": [7.72, 0.32, 9.99], "Si100": [11.39, 7.4, 6.65], "Si102": [0.7, 2.92, 7.79], "Si104": [0.09, 6.42, 11.87], "Si105": [10.75, 6.6, 2.72], "Si106": [3.54, 10.46, 3.08], "Si107": [3.99, 4.23, 3.62], "Si109": [9.42, 1.8, 3.85], "Sn110": [11.59, 0.14, 2.06]}}]}